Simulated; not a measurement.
{"formula": "Ir2ZrSn", "space_group": "P6_3/mmc", "property": "relaxed structure and formation energy", "method": {"name": "r²SCAN", "program": "our DFT code", "known_error": "On alloys and other crystals with few anions or none in our tests, it missed measured formation enthalpies by 0.05 eV per atom and volumes by 1.5% on average. Its competing phases and elements may have used any of our builds. Put on one zero, their energies agreed within 0.13 meV per atom in nine of ten, but about one magnetic run in fifty ended in another state."}, "notes": ["A learned potential took the relaxation's first steps, and DFT finished it. No distortion of lower symmetry was looked for, except any that an order of spins or orbitals brings, so the crystal may be unstable against one.", "The values with spin–orbit coupling rest on a further run, with no atom moved. All the others leave it out. In our tests on six compounds, our DFT code and VASP differed by 0.01 eV per atom on average in the coupling's effect on the formation energy.", "The hull is built from a list of measured and predicted phases of these elements, in the same method. Most of those were relaxed by a learned potential and then loosely by DFT, which in a few left the potential's cell as it was.", "In our tests the cohesive energies of 22 transition metals missed by 0.4 eV per atom on average, and a compound carries its elements' errors in proportion.", "The states at the Fermi level are averaged over about 0.1 eV.", "Our list of phases has no other structure of this formula, so none was compared.", "r²SCAN puts grey tin, the reference for Sn, about 0.1 eV per atom too far below white tin, the metal (against the real difference in Mehl et al., arXiv:2010.07168). So a metal's formation energy can be about 0.1 eV too high for each Sn atom, as our fit to measured intermetallics also finds, with a wide scatter. That changes its energy above the hull only where elemental Sn is a competing phase."], "values": {"formation_energy_eV_per_atom": -0.667, "energy_above_hull_meV_per_atom": 86, "cohesive_energy_eV_per_atom": 6.47, "band_gap_eV": 0.0, "states_at_fermi_level_per_eV_per_atom": 0.61, "unenhanced_sommerfeld_coefficient_mJ_per_K2_per_mol_of_atoms": 1.43, "density_g_per_cm3": 13.54, "volume_Å3_per_atom": 18.22, "magnetic_order": "none", "formation_energy_with_spin_orbit_eV_per_atom": -0.654, "band_gap_with_spin_orbit_eV": 0.0, "states_at_fermi_level_with_spin_orbit_per_eV_per_atom": 0.56, "dimensions_of_bonding": 3, "is_polar": false, "nearest_neighbours_Å": {"Ir–Ir": 2.67, "Ir–Sn": 2.67, "Ir–Zr": 2.86}, "neighbours": {"Zr": "8 Ir (6 at 2.86 and 2 at 3.03 Å) and 6 Sn at 3.35 Å", "Ir": "4 Ir (1 at 2.67 and 3 at 3.05 Å), 3 Sn at 2.67 Å and 4 Zr (3 at 2.86 and 1 at 3.03 Å)", "Sn": "6 Ir at 2.67 Å and 6 Zr at 3.35 Å"}, "lowest_mixture_of_other_formulas": [{"formula": "Zr2Ir5Sn", "space_group": "Pbam", "share_of_atoms": 0.571, "formation_energy_eV_per_atom": -0.793, "structure_is_by_analogy": true}, {"formula": "ZrIrSn", "space_group": "P-62c", "share_of_atoms": 0.321, "formation_energy_eV_per_atom": -0.832, "structure_is_from": "the Materials Project"}, {"formula": "IrSn2", "space_group": "Fm-3m", "share_of_atoms": 0.107, "formation_energy_eV_per_atom": -0.298, "structure_is_from": "the Materials Project"}], "energy_above_that_mixture_meV_per_atom": 86}, "structure": {"cell": {"a": 4.391, "c": 8.732}, "sites": [["Zr", "2c", "1/3", "2/3", 0.25], ["Ir", "4f", "1/3", "2/3", 0.5971], ["Sn", "2a", 0, 0, 0]], "relaxed_in": "r²SCAN", "before_relaxation": {"source": "a guess, made by putting other elements into a known structure and scaling its cell", "space_group": "P6_3/mmc", "cell": {"a": 4.367, "c": 8.881}, "sites": [["Zr", "2c", "1/3", "2/3", 0.25], ["Ir", "4f", "1/3", "2/3", 0.5843], ["Sn", "2a", 0, 0, 0]]}}, "notes_on_the_results": {"notes": ["The formation energy is relative to fcc Ir, ω-Zr (lower in r²SCAN than its usual form) and grey Sn.", "No lower state came from starting with parallel or opposed spins."]}, "run_times": {"relaxation_and_ground_state": ["The learned potential PET-MAD, first guess at the structure, which DFT may not use (8 atoms): 16 s on 4 vCPUs (AMD EPYC).", "Our DFT code, r²SCAN single point, 9 runs (8 atoms): from 8 s (75 k-points, spin-polarised) to 15 s (256 k-points, spin-polarised, light settings) on 4 vCPUs (AMD EPYC), summing to 1.8 min.", "Our DFT code, r²SCAN single point, 2 runs (16 atoms, 128 k-points, spin-polarised, light settings): 9 to 15 s each on 16 vCPUs (AMD EPYC).", "Our DFT code, r²SCAN relaxation (8 atoms, 405 k-points, 4 steps): 18 s on 4 vCPUs (AMD EPYC).", "Our DFT code, r²SCAN single point with band energies (8 atoms, 405 k-points, bands at 147 k-points): 19 s on 4 vCPUs (AMD EPYC).", "Our DFT code, r²SCAN single point with density of states (8 atoms, 196 k-points, 1,568-point k-mesh for the density of states): 17 s on 4 vCPUs (AMD EPYC).", "Our DFT code, r²SCAN+SOC single point with density of states (8 atoms, 196 k-points, 1,568-point k-mesh for the density of states): 18 s on 16 vCPUs (AMD EPYC).", "Together these used 23 vCPU-minutes."]}}